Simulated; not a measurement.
{"film": "Ni", "face": "Ni(111)", "precursor": "NiCp2", "co_reactants": ["NH3"], "abbreviations": {"CpH": "cyclopentadiene, C5H6", "Cp": "cyclopentadienyl, C5H5"}, "about": "A calculated cycle of thermal atomic layer deposition (ALD), in growth on one face of the film itself, so it says nothing of nucleation on another material. Its values are calculated, and use a measurement only where they say so. The precursor and the process may never have been tried, and volatility wasn't calculated. * marks an adsorbed species, (g) a gas and (s) a solid. Formulas show which atoms are joined, and no multiple bonds.", "caveat": "In rev-vdW-DF2's tests of this slab with Cl, CO and an adatom, a finer k-mesh than the energies' moved an energy of adsorption by up to 0.01 eV (0.8%), a wider cell (where the site was the same) by 0.007 eV (0.4%), and more held layers by 0.01 eV (0.6%), where the percentages are of those energies' mean size. r²SCAN+rVV10 makes the clean slab a stronger magnet than rev-vdW-DF2 does (0.81 μB an atom against 0.65), and can stand apart on it: counted from CH₄ and H₂, it puts a C atom 0.48 eV higher, against at most 0.13 on the pure metals without spin.", "series": ["Thermal ALD on Ni(111) with NH3, in which the metal's precursor changes", "Thermal ALD on Ni(111) from NiCp2, in which the co-reactant changes", "Thermal ALD from NiCp2 and NH3, in which the film or its face changes"], "conditions": "NiCp2 at 10 Pa for 2 s, then NH3 at 100 Pa for 10 s, each followed by 5 s in vacuum.", "method": {"slab": "The slab was cut from the crystal at rev-vdW-DF2's lattice (a = 3.497 Å), and is 6.1 Å thick, with its lowest 50% of atoms held. It's a magnet in rev-vdW-DF2, with up to 0.7 μB on an atom, and the learned potentials that proposed its structures take no spin.", "dft": "Plane-wave PAW DFT in our DFT code. Each adsorbed fragment and each step was calculated alone on a slab about 11 to 14 Å wide. Learned potentials proposed poses and paths, and rev-vdW-DF2 gave the structures and the adsorbates' harmonic vibrations. r²SCAN+rVV10, optB88-vdW and RPBE are single points on those. optB88-vdW is close kin to rev-vdW-DF2, so their agreement shows little. RPBE has no dispersion, and can leave a molecule unbound on those structures, which acts as a false barrier to its landing, so its kinetics means little for bulky precursors.", "network": "The steps were listed by rule: the loss of each ligand, the scissions of small fragments, chosen transfers of H and of ligands, and the ways to volatile products. A step outside that list may be faster. A metal complex or silane that any of our cycles doses is taken only in the pose in which it lands, even where a step makes it on the face. Some have a form that is lower by 0.2 to about 2 eV, so such a step can be far too slow. A larger ligand breaks down only by the one or two routes that a rough search with the learned potential PET-MAD found easiest, and takes H in one order. That choice matters: for one Ru precursor, adding other cycles' carbon fragments cut the growth 7 to 600 times, and the precursor's own deposition thousands of times.", "rates": "Harmonic transition-state theory, on the adsorbates' own modes less a saddle's lowest, with those under 50 cm⁻¹ raised to that, and ideal gases with their full entropy. There's no tunnelling, and equivalent paths count once. Diffusion and a molecule's landing in its adsorbed state are assumed to have no barrier. An atom joins or leaves a solid, with no barrier, as a bare adatom. On a flat face a lone one usually lies well above the solid, so the last ligand may leave more easily at a real step or island. A metal atom can also do so with one of the face's O, as at a kink, and in a further run with one halogen. Either can give etching, which may or may not be real. Where DFT's layers of a compound film's own elements, or of Al or Zn, gather into islands, atoms also pass straight between those and the solids, which can speed etching as well as growth, though a step's values are a lone adatom's. Other atoms first have to leave theirs.", "simulation": "Our own mean-field rate equations, with 15 sites a nm² and nothing fitted to measurements, ran from the clean face for up to 100 cycles. Residues can go on building up for thousands, so even a growth that isn't marked as still changing may later fall, or stop. By-products never return, one with a metal, Si or B but no C or H leaves no faster than its vapour pressure in that functional allows (where it isn't also a reactant, and the calculated solids and 100 Pa of O2 can make it up; RPBE's is often many powers of ten above the others', and can give false etching), and the face keeps its structure. In a cycle, residues stay on top and block the face, and a solid that their chemical potentials favour is only noted. The precursor was also run by itself, on the steps that all its cycles on this face share, and once more with its metal's carbides, nitrides, oxides and phosphides free to grow and one atomic layer of the film within reach. Any carbon of its own can also become graphite, with no barrier, in a third such run, and in no other. In those three its own O, and its N except on a nitride, are crowded as its other fragments are. No other solid has a surface of its own, so the model can miss the growth of an oxide that ends a real window. The cycles ended sooner only where they repeated exactly, or were very slow to integrate. Any others are marked as still changing if their deposit varied by over 5% plus 0.005 atoms a nm² in the last 30, unless they swing. A swing's mean can depend on the time steps. Bare foreign adatoms that are under 1e-20 a site name no solid, unless the face also holds islands of them, or bare carbon chains.", "crowding": "A fragment's binding weakens as in DFT's layers of it, or of one with the same two or more atoms other than H, and steeply beyond the densest, which a small cell can make too sharp for a large ligand. Any other, and NH3, is raised by the layer's spreading pressure times its van der Waals footprint, and if it's volatile by at most its binding. Any attraction in DFT's layers is left out, unless single atoms gather into islands. A gas with a calculated vapour pressure counts as volatile above 1e-4 Pa, a sharp switch that can itself start or stop the growth. Only this cycle's own layers lend their curves, so another cycle on this face may crowd the same fragment differently. A molecule that may lie on top of the layer takes almost no room, so one that evaporates slowly can pile up past a layer. A metal complex's saddle is raised as its reactants are, and any other by the mean of its two sides. There are no hydrogen bonds between unlike species, so NH3 and H2O are hindered too much. In 5678 of our rev-vdW-DF2 calculations of a fragment or a saddle in a layer of another, made after this rule was chosen, the mean rise was 0.52 eV, and 0.80 eV by this rule, whose mean error was 0.50 eV (77% of the rises' mean size). 40% of those layers were of O, CO, Cl or F, and 75% on pure metals. A full layer can jam, since a step's products need their whole size in it, which can give a false lack of growth. Growth can be very sensitive to those sizes: making one residue 7% smaller cut one cycle's a hundredfold, and giving fragments that differ only in H their own sizes, in place of one, moved some onsets by over 200 K, in several functionals alike. The model also assumes that H crowds only H, that bare metal atoms crowd only each other, that a co-reactant's own O, N, halogen, Si, B, Al or Zn species crowd only each other (but for O beside a halide or oxide precursor), and that all the rest crowd each other. In DFT's layers those groups do crowd each other. The assumption stands in for a real layer's defects and for reactions on top of it, so the groups' amounts can add up to more than a real face holds. One further run has a single group. Where a layer was calculated in two cells, and its lone fragment binds more strongly in the wider one than in the narrower, that gain is left out, as is any smaller repulsion."}, "checks_against_measurements": ["This model missed our pass mark against published processes (70% of each outcome right, and temperatures within 50 K, better than guessing their median and 75% in order). So did an earlier version, whose cases guided its changes. It ran at its own doses, on flat faces, and is fitted to no case, but wasn't built blind to any. Growth counted, self-limited or not, at any temperature that the paper tried, unless one foreign solid stayed favoured. The figures are rev-vdW-DF2's. Its new cases are too few for a pass. Of 6 processes that grew the metal, it grew it in 3, but all of those are just old cases with one more dose. In 6 that grew an oxide or a nitride, it grew no metal, but nothing else either. For 7 precursors, its temperatures of decomposition were a mean 219 K from the published ones (42% of the absolute temperature; +162 K with its sign), or 120 K (23%; +40 K) if their carbon can become graphite, against 85 K for guessing their median. Many of the published ones are only upper bounds, and one is disputed. On the old cases, which are no test of the changes, it grew the metal in 19 of the 24 that did (RPBE in 4, and rev-vdW-DF2 in 2 if every adsorbate crowds every other), and wrongly in 3 of the 11 that didn't. It was off by 78 K (16%; +58 K) in 18 lowest reported temperatures of growth, against 47 K for guessing, and by 267 K (50%; +255 K) in 8 of decomposition, or 126 K (24%; +37 K) with graphite, against 86 K. Temperatures outside 50 to 650 °C count as those ends, and without graphite 9 of the 15 precursors didn't decompose below 650 °C. Most of the processes that grew the metal burn the ligands of Ru, Rh or Ir, and none confirms the model's growth from a chloride, or of a silicide or an aluminide.", "The model also missed our pass mark on published processes for Co, Cu, Ni, Pt, W and four nitrides, with no silicide or aluminide among them. They were listed beforehand, but the model was then changed after runs on closely related cycles, and a few weren't calculated. In rev-vdW-DF2 it grew the metal in 13 of 15 that did (7 if every adsorbate crowds every other, and 4 in RPBE), though two of those were only a Cu precursor's own decomposition. The count stayed at 13 until more of nitrogen's steps were added, which made it 14, but that came after these results had been seen, so the gain is no test. It grew the metal in just 2 of 12 more that had been set aside as poorer tests. It grew a conducting nitride in 2 of 10 that did, and only from 450 °C. Of 28 that gave an oxide, another nitride or nothing, it wrongly grew the conductor in 11 (4 with that crowding), and nothing in 14. With O₂ or O₃ as the only co-reactant, all 12 processes of Co, Cu, Ni and W really gave oxides, but it gave the metal in 7. It was off by a mean 122 K (23% of the absolute temperature; +89 K with its sign) in 11 lowest reported temperatures of growth, most of all on the nitrides, against 79 K for guessing their median. In 11 temperatures of decomposition, many only bounds and none on Cu or Ni, it was off by 264 K (51%; +264 K), or 135 K (26%; +84 K) with graphite, against 66 K. Those figures count as 650 °C the 2 that didn't grow below that, and the 7 that didn't decompose (1 with graphite).", "Against the tabulated enthalpies of 26 whole reactions of 12 precursors (halides, carbonyls and RuO₄), for each molecule of precursor, the mean absolute error was 1.57 eV (47% of the mean size) in rev-vdW-DF2, 1.59 (47%) in r²SCAN+rVV10, 1.94 (57%) in optB88-vdW and 1.76 (52%) in RPBE. Every one was too far uphill in every method, so the methods' spread doesn't show this error. VASP repeated three of them in all but RPBE, and was a further 0.05 to 0.36 eV uphill (2% to 13% of the error). In rev-vdW-DF2, 93 differences between them of over 0.3 eV (5.1 on average) were 15% off, and 95% had the right sign. So rev-vdW-DF2 missed our pass mark (0.5 eV and 15%). For 3 that burn two precursors' ligands, the mean absolute error was 5.53 eV (8.9% of the mean size) in rev-vdW-DF2, 4.46 (7.1%) in r²SCAN+rVV10, 5.67 (9.1%) in optB88-vdW and 4.88 (7.8%) in RPBE. So rev-vdW-DF2 missed our pass mark (the same).", "Against 15 barriers of small molecules on Ru, Rh, Ir and NiAl, derived from measurements (three are those of functionals that match molecular beams, one of them RPBE), the mean absolute error was 0.41 eV (46% of the mean size) in rev-vdW-DF2, 0.50 (55%) in r²SCAN+rVV10, 0.35 (39%) in optB88-vdW and 0.16 (18%) in RPBE. On average rev-vdW-DF2 put the 7 from the gas 0.56 eV (77%) too low, the 5 splittings on the surface 0.29 eV (31%) too low and the 3 recombinations 0.28 eV (22%) too high. In rev-vdW-DF2, 29 differences between them of over 0.2 eV (0.87 on average) were 58% off, and 86% had the right sign. So rev-vdW-DF2 missed our pass mark (0.2 eV and 25%, with differences under 50% off and 85% right in sign). RPBE met it. Trends between faces are barely tested. No measured case had a halogen, a precursor or a large ligand, or was on Mo or a silicide.", "Against 9 binding energies of H, O and small molecules on Ru, Rh and Ir, derived from measurements, the mean absolute error was 0.33 eV (29% of the mean size) in rev-vdW-DF2, 0.49 (43%) in r²SCAN+rVV10, 0.33 (29%) in optB88-vdW and 0.29 (25%) in RPBE. In rev-vdW-DF2, all of them were too strong. RPBE's error is mostly that of NH₃ and two alkanes, which it binds too weakly or not at all. In rev-vdW-DF2, 7 differences between them of over 0.2 eV (0.61 on average) were 25% off, and 100% had the right sign. So rev-vdW-DF2 missed our pass mark (0.2 eV and 25%, with differences under 50% off and 85% right in sign). Trends between faces are barely tested. No measured case had a halogen, a precursor or a large ligand, or was on Mo or a compound."], "this_network": {"fragments": 67, "steps": {"with a saddle": 88, "with no saddle on their lowest proposed path": 1, "with an estimated top": 2}, "layers": 13}, "how_steps_are_given": "Each functional's list is the reaction energy and the barrier (electronic, in eV), and log10 of the rate constant per second at 200, 300 and 400 °C. All are for the bare face, and count from reactants that lie apart, so crowding changes them. A rate is the constant times each reactant's coverage, and a landing's is for one site at its dose's pressure. The bonds and the prefactor are rev-vdW-DF2's, and the prefactor goes with the electronic barrier at 300 °C. The lists of fastest steps rank only scissions, chosen transfers and desorption, and not additions or most other reverse steps, which may be faster.", "cycle": {"simulation": "rev-vdW-DF2's at 375 °C", "outcome": "self-limited growth", "its last cycle's balance for each Ni atom, to two figures, without traces but with side reactions, which an endless supply of gas can make huge": "NiCp2(g) + 100 NH3(g) → Ni(s) + 10 HCN(g) + 160 H2(g) + 47 N2(g)", "route": "One closed route along that cycle's net flows, for one unit of Ni. Others run beside it, so its net reaction needn't be the balance.", "net": {"reaction": "NiCp2(g) + 10 NH3(g) → Ni(s) + 10 HCN(g) + 15 H2(g)", "electronic energy, and free energy at 200, 300 and 400 °C with each gas at 1 bar, in eV": {"rev-vdW-DF2": [19.19, 6.79, 4.93, 3.03], "r²SCAN+rVV10": [21.79, 9.39, 7.53, 5.62], "optB88-vdW": [18.1, 5.7, 3.84, 1.93], "RPBE": [18.06, 5.66, 3.79, 1.89]}, "agreement": "The functionals agree on the sign at 300 °C, where they differ by up to 3.74 eV, or 74% of its mean size.", "by_other_methods": {"about": "Enthalpy at 298 K, partly from measurement. The gases and the solid's free atoms are in each method, in Gaussians, with rev-vdW-DF2's vibrations. The atoms condense by their elements' measured enthalpies of sublimation (CRC Handbook, 2000), and a compound forms from its elements in rev-vdW-DF2. It has no spin–orbit coupling, whose lowering of a heavy atom would put deposition further downhill. No rate or simulation uses it. Against the tabulated enthalpies of 12 reductions of gaseous halides and oxides by H₂, the mean absolute error was 0.46 eV (20% of the mean size) in ωB97M-V, 0.55 (23%) in ωB97M(2) and 0.35 (15%) in CCSD(T). So ωB97M-V missed our pass mark (0.5 eV and 15%). On the 26 reactions by which the slabs' methods were checked, the mean absolute error was 0.72 eV (21% of the mean size) in ωB97M-V, 0.85 (25%) in ωB97M(2) and 0.32 (9.4%) in CCSD(T). On the 3 that burn ligands, the mean absolute error was 1.68 eV (2.7% of the mean size) in ωB97M-V, 1.68 (2.7%) in ωB97M(2) and 0.32 (2.1%) in CCSD(T) (on the 1 that gave a value). No scored case had Rh or Ir. The double hybrid ωB97M(2) can break down on Ni and Co complexes: it gives 4.0 eV for Ni(CO)4 → Ni + 4 CO, over twice CCSD(T)'s 1.9. No scored case had Co.", "enthalpy_at_25_°C_eV": {"CCSD(T)": 15.45, "ωB97M-V": 16.24, "ωB97M(2)": 16.25}}}, "doses": [{"dose": "NiCp2", "sum": "NiCp2(g) → Ni(s) + 2 CCHCCHC* + 3 H2(g)", "steps": [{"step": "NiCp2(g) → NiCp2*", "rev-vdW-DF2": [-1.74, 0.0, 3.8, 3.7, 3.7], "r²SCAN+rVV10": [-1.64, 0.0, 3.8, 3.7, 3.7], "optB88-vdW": [-1.64, 0.0, 3.8, 3.7, 3.7], "RPBE": [0.05, 0.05, -1.2, -1.0, -0.8]}, {"step": "NiCp2* → Ni(Cp)* + (Cp)*", "note": "Its top isn't a converged saddle, but is held where a learned potential's was.", "rev-vdW-DF2": [-1.81, 0.5, 7.1, 7.9, 8.4], "r²SCAN+rVV10": [-1.78, 0.47, 7.4, 8.1, 8.7], "optB88-vdW": [-1.85, 0.55, 6.5, 7.4, 8.0], "RPBE": [-1.52, 0.67, 5.3, 6.4, 7.2], "log10_prefactor": 12.2}, {"step": "Ni(Cp)* → Ni* + (Cp)*", "rev-vdW-DF2": [0.13, 0.41, 8.2, 8.8, 9.2], "r²SCAN+rVV10": [0.18, 0.49, 7.2, 8.0, 8.6], "optB88-vdW": [0.22, 0.5, 7.1, 7.9, 8.5], "RPBE": [0.79, 1.14, 0.3, 2.3, 3.7], "bonds_at_the_saddle": "Ni–C 2.63 Å", "log10_prefactor": 12.3}, {"step": "(Cp)* → CHCHCHCHCH*", "times": "2", "rev-vdW-DF2": [0.52, 0.9, 3.6, 5.2, 6.3], "r²SCAN+rVV10": [0.49, 0.91, 3.6, 5.1, 6.3], "optB88-vdW": [0.61, 0.97, 2.9, 4.6, 5.8], "RPBE": [0.7, 1.02, 2.4, 4.2, 5.4], "bonds_at_the_saddle": "C–C 2.04 Å", "log10_prefactor": 13.2}, {"step": "CHCHCHCHCH* → CHCHCCHCH* + H*", "times": "2", "rev-vdW-DF2": [-0.2, 0.35, 10.6, 11.0, 11.4], "r²SCAN+rVV10": [-0.29, 0.24, 11.8, 12.1, 12.2], "optB88-vdW": [-0.19, 0.39, 10.2, 10.7, 11.1], "RPBE": [-0.16, 0.39, 10.1, 10.7, 11.1], "bonds_at_the_saddle": "C–H 1.65 Å", "log10_prefactor": 14.1}, {"step": "CHCHCCHCH* → CHCHCCHC* + H*", "times": "2", "rev-vdW-DF2": [0.1, 0.72, 6.6, 7.8, 8.6], "r²SCAN+rVV10": [0.14, 0.75, 6.3, 7.5, 8.4], "optB88-vdW": [0.15, 0.77, 6.0, 7.3, 8.2], "RPBE": [0.17, 0.8, 5.7, 7.0, 7.9], "bonds_at_the_saddle": "C–H 1.79 Å", "log10_prefactor": 14.1}, {"step": "CHCHCCHC* → CCHCCHC* + H*", "times": "2", "rev-vdW-DF2": [0.12, 0.75, 6.4, 7.6, 8.4], "r²SCAN+rVV10": [0.19, 0.8, 5.8, 7.1, 8.0], "optB88-vdW": [0.17, 0.81, 5.8, 7.1, 8.0], "RPBE": [0.2, 0.84, 5.4, 6.8, 7.8], "bonds_at_the_saddle": "C–H 1.80 Å", "log10_prefactor": 14.2}, {"step": "2 H* → H2*, with no saddle by assumption", "times": "3", "note": "Many starts of H2* fell apart as they relaxed on the learned potential PET-MAD, so the simulation lets it split and rejoin with no saddle, beside any path that has one. DFT didn't test that.", "reaction_energy_eV": {"rev-vdW-DF2": 0.82, "r²SCAN+rVV10": 0.85, "optB88-vdW": 0.79, "RPBE": 0.76}}, {"step": "H2* → H2(g)", "times": "3", "rev-vdW-DF2": [0.26, 0.26, 11.8, 12.2, 12.4], "r²SCAN+rVV10": [0.35, 0.35, 10.9, 11.4, 11.7], "optB88-vdW": [0.2, 0.2, 12.5, 12.7, 12.9], "RPBE": [0.0, 0.0, 13.0, 13.1, 13.1], "log10_prefactor": 14.4}, {"step": "Ni* → Ni(s)", "reaction_energy_eV": {"rev-vdW-DF2": -1.17, "r²SCAN+rVV10": -1.26, "optB88-vdW": -1.11, "RPBE": -1.05}}]}, {"dose": "NH3", "sum": "2 CCHCCHC* + 10 NH3(g) → 10 HCN(g) + 12 H2(g)", "steps": [{"step": "CCHCCHC* → CCHC* + CHC*", "times": "2", "rev-vdW-DF2": [0.48, 1.47, -1.6, 1.1, 3.0], "r²SCAN+rVV10": [0.52, 1.54, -2.3, 0.5, 2.5], "optB88-vdW": [0.52, 1.48, -1.6, 1.1, 2.9], "RPBE": [0.51, 1.53, -2.2, 0.6, 2.6], "bonds_at_the_saddle": "C–C 2.15 Å", "log10_prefactor": 14.0}, {"step": "CCHC* → CHC* + C*", "times": "2", "rev-vdW-DF2": [0.23, 1.26, 0.3, 2.6, 4.2], "r²SCAN+rVV10": [0.21, 1.19, 1.1, 3.3, 4.8], "optB88-vdW": [0.25, 1.28, 0.1, 2.5, 4.1], "RPBE": [0.34, 1.33, -0.3, 2.1, 3.8], "bonds_at_the_saddle": "C–C 2.03 Å", "log10_prefactor": 13.8}, {"step": "NH3(g) → NH3*", "times": "10", "rev-vdW-DF2": [-0.98, 0.0, 5.3, 5.2, 5.2], "r²SCAN+rVV10": [-1.05, 0.0, 5.3, 5.2, 5.2], "optB88-vdW": [-0.99, 0.0, 5.3, 5.2, 5.2], "RPBE": [-0.47, 0.0, 5.3, 5.2, 5.2]}, {"step": "CHC* → CH* + C*", "times": "4", "rev-vdW-DF2": [0.44, 1.3, -0.6, 1.7, 3.4], "r²SCAN+rVV10": [0.66, 1.51, -2.8, -0.1, 1.8], "optB88-vdW": [0.42, 1.31, -0.7, 1.6, 3.3], "RPBE": [0.5, 1.35, -1.1, 1.3, 3.1], "bonds_at_the_saddle": "C–C 1.96 Å", "log10_prefactor": 13.2}, {"step": "CH* → C* + H*", "times": "4", "rev-vdW-DF2": [0.43, 1.3, 0.7, 3.0, 4.5], "r²SCAN+rVV10": [0.42, 1.27, 1.0, 3.2, 4.7], "optB88-vdW": [0.48, 1.36, 0.1, 2.5, 4.1], "RPBE": [0.58, 1.43, -0.7, 1.8, 3.5], "bonds_at_the_saddle": "C–H 1.73 Å", "log10_prefactor": 14.4}, {"step": "NH3* + N* → NH2* + NH*", "times": "10", "rev-vdW-DF2": [-0.27, 0.93, 3.7, 5.1, 6.2], "r²SCAN+rVV10": [-0.42, 0.9, 4.0, 5.3, 6.3], "optB88-vdW": [-0.25, 0.94, 3.6, 5.1, 6.1], "RPBE": [-0.13, 0.98, 3.1, 4.7, 5.7], "bonds_at_the_saddle": "N–H 1.16 Å, N–H 1.55 Å", "log10_prefactor": 13.3}, {"step": "NH2* → NH* + H*", "times": "10", "rev-vdW-DF2": [-0.38, 0.74, 7.2, 8.2, 9.0], "r²SCAN+rVV10": [-0.31, 0.8, 6.5, 7.7, 8.5], "optB88-vdW": [-0.32, 0.82, 6.3, 7.5, 8.3], "RPBE": [-0.23, 0.87, 5.7, 7.0, 8.0], "bonds_at_the_saddle": "N–H 1.36 Å", "log10_prefactor": 14.7}, {"step": "NH* → H* + N*", "times": "20", "rev-vdW-DF2": [0.29, 1.37, 0.8, 3.1, 4.7], "r²SCAN+rVV10": [0.36, 1.47, -0.3, 2.2, 3.9], "optB88-vdW": [0.32, 1.43, 0.2, 2.6, 4.3], "RPBE": [0.35, 1.4, 0.5, 2.8, 4.4], "bonds_at_the_saddle": "N–H 1.39 Å", "log10_prefactor": 15.1}, {"step": "C* + N* → CN*", "times": "10", "rev-vdW-DF2": [-0.42, 1.44, -1.7, 1.0, 2.8], "r²SCAN+rVV10": [-0.78, 1.46, -1.9, 0.7, 2.6], "optB88-vdW": [-0.45, 1.45, -1.8, 0.9, 2.7], "RPBE": [-0.55, 1.4, -1.2, 1.3, 3.1], "bonds_at_the_saddle": "C–N 1.88 Å", "log10_prefactor": 13.6}, {"step": "CN* + H* → HCN*", "times": "10", "rev-vdW-DF2": [-0.07, 1.0, 3.3, 5.2, 6.5], "r²SCAN+rVV10": [0.06, 1.1, 2.3, 4.3, 5.7], "optB88-vdW": [-0.07, 1.02, 3.1, 5.0, 6.3], "RPBE": [-0.09, 1.0, 3.3, 5.2, 6.5], "bonds_at_the_saddle": "C–H 1.66 Å", "log10_prefactor": 13.9}, {"step": "HCN* → HCN(g)", "times": "10", "rev-vdW-DF2": [1.7, 1.7, -0.9, 2.2, 4.3], "r²SCAN+rVV10": [1.92, 1.92, -3.2, 0.3, 2.7], "optB88-vdW": [1.55, 1.55, 0.7, 3.5, 5.4], "RPBE": [0.83, 0.83, 8.3, 9.8, 10.8], "log10_prefactor": 17.1}, {"step": "2 H* → H2*, with no saddle by assumption", "times": "12", "values": "as above"}, {"step": "H2* → H2(g)", "times": "12", "values": "as above"}]}]}, "competing_reactions": {"fastest_steps_of_each_reactant_and_ligand": {"NiCp2*": [{"step": "NiCp2* → Ni(Cp)* + (Cp)*", "values": "as above"}, {"step": "NiCp2* → Ni(cyclo[CCHCHCHCH])(Cp)* + H*", "rev-vdW-DF2": [-1.88, 0.82, 5.7, 7.0, 7.9], "r²SCAN+rVV10": [-1.97, 0.91, 4.8, 6.2, 7.3], "optB88-vdW": [-1.82, 0.93, 4.6, 6.1, 7.1], "RPBE": [-1.21, 1.05, 3.4, 5.0, 6.2], "bonds_at_the_saddle": "C–H 1.69 Å", "log10_prefactor": 14.2}, {"step": "NiCp2* + H* → Ni(Cp)* + CpH*", "note": "Its top isn't a converged saddle, but is held where a learned potential's was.", "rev-vdW-DF2": [-1.16, 5.4, 6.5, 7.3], "r²SCAN+rVV10": [-1.06, 0.61, 6.2, 7.2, 7.9], "optB88-vdW": [-1.27, 0.73, 4.9, 6.2, 7.0], "RPBE": [-1.0, 0.9, 3.1, 4.6, 5.7], "log10_prefactor": 12.5}, {"step": "NiCp2* → NiCp2(g)", "rev-vdW-DF2": [1.74, 1.74, -1.2, 2.0, 4.2], "r²SCAN+rVV10": [1.64, 1.64, 0.0, 2.9, 4.9], "optB88-vdW": [1.64, 1.64, -0.1, 2.9, 4.9], "RPBE": [-0.05, 0.0, 13.0, 13.1, 13.1], "log10_prefactor": 17.3}], "NH3*": [{"step": "NH3* → NH3(g)", "rev-vdW-DF2": [0.98, 0.98, 5.8, 7.3, 8.4], "r²SCAN+rVV10": [1.05, 1.05, 5.0, 6.7, 7.9], "optB88-vdW": [0.99, 0.99, 5.7, 7.3, 8.4], "RPBE": [0.47, 0.47, 11.1, 11.8, 12.2], "log10_prefactor": 15.9}, {"step": "NH3* + N* → NH2* + NH*", "values": "as above"}, {"step": "NH3* + NH* → 2 NH2*", "rev-vdW-DF2": [0.4, 1.18, 1.1, 3.0, 4.4], "r²SCAN+rVV10": [0.25, 1.05, 2.5, 4.2, 5.4], "optB88-vdW": [0.39, 1.19, 1.1, 3.0, 4.4], "RPBE": [0.45, 1.22, 0.8, 2.7, 4.1], "bonds_at_the_saddle": "N–H 1.16 Å, H–N 1.51 Å", "log10_prefactor": 13.4}, {"step": "NH3* → NH2* + H*", "rev-vdW-DF2": [0.02, 1.26, 0.5, 2.5, 4.0], "r²SCAN+rVV10": [-0.06, 1.28, 0.3, 2.4, 3.9], "optB88-vdW": [0.07, 1.32, -0.2, 2.0, 3.5], "RPBE": [0.22, 1.45, -1.5, 0.9, 2.6], "bonds_at_the_saddle": "N–H 1.50 Å", "log10_prefactor": 13.6}], "(Cp)*": [{"step": "(Cp)* → CHCHCHCHCH*", "values": "as above"}, {"step": "(Cp)* → cyclo[CCHCHCHCH]* + H*", "rev-vdW-DF2": [0.67, 1.19, 2.2, 4.2, 5.6], "r²SCAN+rVV10": [1.25, 1.6, 3.7, 5.1], "optB88-vdW": [0.72, 1.24, 1.6, 3.7, 5.2], "RPBE": [0.74, 1.28, 1.2, 3.4, 4.9], "bonds_at_the_saddle": "C–H 1.89 Å", "log10_prefactor": 14.7}]}, "the_precursor_alone": {"about": "One dose and purge of the precursor on the clean face at 400 °C, in rev-vdW-DF2's simulation.", "gases_given_off_less_taken_up_per_nm2": {"H2(g)": 4.8, "NiCp2(g)": -1.7, "C2H2(g)": 0.012}, "left_on_each_nm2": {"CCHCHC*": 1.9, "CCHCCHC*": 0.88, "CCHC*": 0.85, "CHCCHC*": 0.72}, "one_of_its_routes": "NiCp2(g) → Ni(s) + 2 CCHCCHC* + 3 H2(g)", "steps": [{"step": "NiCp2(g) → NiCp2*", "values": "as above"}, {"step": "NiCp2* → Ni(Cp)* + (Cp)*", "values": "as above"}, {"step": "Ni(Cp)* → Ni* + (Cp)*", "values": "as above"}, {"step": "(Cp)* → CHCHCHCHCH*", "times": "2", "values": "as above"}, {"step": "CHCHCHCHCH* → CHCHCCHCH* + H*", "times": "2", "values": "as above"}, {"step": "CHCHCCHCH* → CHCHCCHC* + H*", "times": "2", "values": "as above"}, {"step": "CHCHCCHC* → CCHCCHC* + H*", "times": "2", "values": "as above"}, {"step": "2 H* → H2*, with no saddle by assumption", "times": "3", "values": "as above"}, {"step": "H2* → H2(g)", "times": "3", "values": "as above"}, {"step": "Ni* → Ni(s)", "values": "as above"}]}, "by_thermodynamics": {"about": "Each reactant's most favourable overall reaction by itself or with the film, whatever its rate, among the calculated solids and this network's gases, by rev-vdW-DF2's free energy at 300 °C.", "NiCp2": {"reaction": "NiCp2(g) → Ni(s) + 15/2 C(s) + 5/2 CH4(g)", "electronic energy, and free energy at 200, 300 and 400 °C with each gas at 1 bar, in eV": {"rev-vdW-DF2": [-5.53, -6.18, -6.31, -6.42], "r²SCAN+rVV10": [-5.37, -6.02, -6.15, -6.26], "optB88-vdW": [-5.64, -6.3, -6.43, -6.54], "RPBE": [-4.35, -5.0, -5.13, -5.24]}, "agreement": "The functionals agree on the sign at 300 °C, where they differ by up to 1.30 eV, or 22% of its mean size."}, "NH3": {"reaction": "NH3(g) → 3/2 H2(g) + 1/2 N2(g)", "electronic energy, and free energy at 200, 300 and 400 °C with each gas at 1 bar, in eV": {"rev-vdW-DF2": [0.84, -0.01, -0.12, -0.24], "r²SCAN+rVV10": [0.99, 0.14, 0.03, -0.09], "optB88-vdW": [0.77, -0.08, -0.19, -0.31], "RPBE": [0.8, -0.05, -0.16, -0.28]}, "agreement": "The functionals disagree on the sign at 300 °C, where they differ by up to 0.22 eV, or 176% of its mean size."}}, "decomposition_in_the_gas": {"method": "Single points in Gaussian bases in our DFT code, on PBE0-D3(BJ) structures, for the single steps that a search with the learned potential OrbMol-v2 found likeliest. Saddles have transition-state theory's rates, and bonds that break without one a ceiling, from rejoining at every collision. The rates are for 10 Pa of the vapour in 100 Pa of N2, and are forward ones alone, so less is lost where the products rejoin. Surfaces, chains and routes of several steps aren't counted, and can be far faster. Against 5 measured rates of silanes' and aluminium alkyls' eliminations at high pressure, the rates were off by a mean factor of 18.1 in ωB97M-V, 19.8 in PBE0-D3(BJ) and 86.0 in r²SCAN-D4. As free-energy barriers, in ωB97M-V, 8 differences between them of over 0.2 eV (0.68 on average) were 29% off, and 100% had the right sign. So ωB97M-V missed our pass mark (tenfold, with differences under 50% off and 85% right in sign). No transition metal's rate was checked, nor the slowing at low pressure. These rates aren't in the simulation.", "NiCp2": {"fastest_at_400_°C": "NiCp2 → NiCp + Cp", "doubts": ["Some of these results are doubtful; see the notes after them."], "log10 of a ceiling on the calculated channels' forward rate per second at 200, 300 and 400 °C": {"ωB97M-V": [-16.3, -10.0, -5.5], "PBE0-D3(BJ)": [-17.3, -10.8, -6.2], "r²SCAN-D4": [-20.6, -13.5, -8.5], "ωB97M(2)": [-19.8, -12.8, -7.9], "CCSD(T)": [-20.6, -13.5, -8.5]}, "notes_on_the_results": {"doubts": ["ωB97M-V's energy of NiCp2 → NiCp + Cp is 38 kJ/mol below CCSD(T)'s 390 (both electronic), so the main value is unsure."]}}, "NH3": {"fastest_at_400_°C": "NH3 → NH2 + H", "log10 of a ceiling on the calculated channels' forward rate per second at 200, 300 and 400 °C": {"ωB97M-V": [-38.2, -29.6, -23.6], "PBE0-D3(BJ)": [-36.8, -28.6, -22.7], "r²SCAN-D4": [-36.3, -28.1, -22.3], "ωB97M(2)": [-38.4, -29.8, -23.8], "CCSD(T)": [-37.9, -29.4, -23.5]}}}}, "simulated_growth": {"about": "Simulated every 25 °C. Growth is the metal's atoms a nm² in the last cycle, and counts from 0.15. It's unlimited, as in chemical vapour deposition, if it's over 30 or if a dose of the precursor by itself still deposits over a quarter as much after 200 to 1,900 s of it, on the shared steps, which lack any traps or routes that this cycle's add. That deposit may then still be changing, by tenfold or more. What one reactant deposits otherwise is named at about that share, and etching is a net loss of the metal. Such rates assume an endless supply of gas. Self-limited growth needn't be saturated, since the cycle may clear the residues that stop a reactant by itself. A window is where growth is self-limited, the metal's share of the deposit is within 9 at.% of the film's, the precursor doesn't go on depositing with its residues, and no foreign solid is named. One is named only if it's favoured at the end of every dose (in unlimited growth, of the precursor's), among the elements and the incomplete set of compounds, nearly all binary, that were calculated. The face also has to hold over one atom a nm² of each of its foreign elements, even if only in whole ligands, so a solid may be favoured within a window too. Of several, the one that gains most for each of its atoms is named, though another may be more stable. Where the cycles swing, and no solid passes that test in all of them, one that passes it in over half of them is named. All four functionals put every checked deposition from a halide, a carbonyl or RuO4 too far uphill, by about half of its enthalpy's mean size, so a lack of growth, or etching, may be false even where they agree.", "doubt": "The precursor's carbon has no sink in the model's main runs, so any that stays shuts the face, and limits the growth by assumption. A lack of deposition by the precursor alone, or a window's upper end, is therefore no sign that it's stable. In the other limit, if its carbon can also become graphite with no barrier, which may be too easy, the precursor alone first goes on depositing at 275 °C in rev-vdW-DF2. Only bare C atoms and chains become graphite, so any other fragments can jam the face, and delay that by over 100 K. Near or below the simulated amounts of N*, DFT's layers rebuild the face or react, so their saturation is unsure, and a real face may go on reacting. Whether rev-vdW-DF2 has a window rests on which adsorbates are assumed to crowd each other.", "rev-vdW-DF2": {"outcomes": {"50 to 275 °C": "no growth of Ni, with solid C favoured", "300 °C": "self-limited growth, with solid C favoured", "325 to 650 °C": "self-limited growth"}, "°C": [100, 150, 200, 250, 300, 350, 400], "Ni in a cycle": [0, 0, 0, 0, 0.28, 1.7, 1.7], "Ni from the precursor alone, with no sink for its carbon": [0, 0, 0, 0, 0, 0, 0], "Ni from the precursor alone, if its residues can form solids, and its carbon graphite, with no barrier": [0, 0, 0, 0, 2.0, 6.4, 100], "still_changing_in_the_last_cycle": "100 °C", "C left in broken ligands by its first dose": [15, 16, 16, 17, 17, 17, 17], "at_275_°C_where_the_cycles_give_no_growth": {"left_on_each_nm2": {"N*": 6.8, "CCHCHC*": 2.3, "CHCCHC*": 1.9, "CCHCCHC*": 0.088}, "most_limiting_step": "C* + N* → CN*, in the dose and purge of NH3. Its barrier on the bare face is 1.44 eV. Made ten times faster both ways, it raises the growth a few cycles later from 0.001 to 0.012, the most of 31 tried that pile up no residue. Over the last 20 of 200 more cycles the mean growth is 0.0078 with that haste, and 0.001 without."}}, "r²SCAN+rVV10": {"outcomes": {"50 to 325 °C": "no growth of Ni, with solid C favoured", "350 °C": "self-limited growth, with solid C favoured", "375 to 650 °C": "self-limited growth"}, "°C": [100, 150, 200, 250, 300, 350, 400], "Ni in a cycle": [0.006, 0, 0, 0, 0, 1.3, 1.7], "Ni from the precursor alone, with no sink for its carbon": [0.0055, 0, 0, 0, 0, 0, 0], "Ni from the precursor alone, if its residues can form solids, and its carbon graphite, with no barrier": [0.0056, 0, 0, 1.1, 3.1, 33, 460], "still_changing_in_the_last_cycle": "50 °C", "C left in broken ligands by its first dose": [13, 16, 17, 17, 17, 17, 17], "at_325_°C_where_the_cycles_give_no_growth": {"left_on_each_nm2": {"N*": 5.7, "CCHCHC*": 2.2, "CHCCHC*": 0.82, "CCHCCHC*": 0.65}, "most_limiting_step": "C* + N* → CN*, in the dose and purge of NH3. Its barrier on the bare face is 1.46 eV. Made ten times faster both ways, it raises the growth a few cycles later from 0.12 to 1.8, the most of 22 tried that pile up no residue. Over the last 20 of 200 more cycles the mean growth is 1.8 with that haste, and 0.12 without."}}, "optB88-vdW": {"outcomes": {"50 to 275 °C": "no growth of Ni, with solid C favoured", "300 °C": "self-limited growth, with solid C favoured", "325 to 650 °C": "self-limited growth"}, "°C": [100, 150, 200, 250, 300, 350, 400], "Ni in a cycle": [0, 0, 0, 0, 0.32, 1.7, 1.7], "Ni from the precursor alone, with no sink for its carbon": [0, 0, 0, 0, 0, 0, 0], "Ni from the precursor alone, if its residues can form solids, and its carbon graphite, with no barrier": [0, 0, 0, 0, 1.9, 6.5, 92], "C left in broken ligands by its first dose": [14, 16, 16, 16, 16, 17, 17], "at_275_°C_where_the_cycles_give_no_growth": {"left_on_each_nm2": {"N*": 8.4, "CCHCHC*": 3.5, "CHCCHC*": 0.66, "CCHCCHC*": 0.13}, "most_limiting_step": "C* + N* → CN*, in the dose and purge of NH3. Its barrier on the bare face is 1.45 eV. Made ten times faster both ways, it raises the growth a few cycles later from 0.0021 to 0.054, the most of 33 tried that pile up no residue. Over the last 20 of 200 more cycles the mean growth is 0.017 with that haste, and 0.002 without."}}, "RPBE": {"outcomes": {"50 to 650 °C": "no growth of Ni"}, "°C": [100, 150, 200, 250, 300, 350, 400], "Ni in a cycle": [0, 0, 0, 0, 0, 0, 0], "Ni from the precursor alone, with no sink for its carbon": [0, 0, 0, 0, 0, 0, 0], "Ni from the precursor alone, if its residues can form solids, and its carbon graphite, with no barrier": [0, 0, 0, 0, 0, 0, 0], "C left in broken ligands by its first dose": [0, 0, 0, 0, 0, 0, 0], "at_400_°C_where_the_cycles_give_no_growth": {"left_on_each_nm2": {"N*": 0.56}, "most_limiting_step": "NiCp2* → Ni(Cp)* + (Cp)*, in the dose and purge of NiCp2. Its barrier on the bare face is 0.67 eV. Made ten times faster both ways, it raises the growth a few cycles later from 6.3e-06 to 5.7e-05, the most of 36 tried that pile up no residue. Over the last 20 of 200 more cycles the mean growth is 5.7e-05 with that haste, and 6.3e-06 without."}}, "rev-vdW-DF2, if every adsorbate crowds every other": {"50 to 525 °C": "no growth of Ni, with solid C favoured", "550 to 575 °C": "self-limited growth, with solid C favoured", "600 to 650 °C": "self-limited growth"}}, "one_simulated_cycle": {"about": "Cycle 3 of rev-vdW-DF2's simulation at 375 °C, on each nm². Only the largest amounts are given.", "doses": [{"dose": "NiCp2", "gases_given_off_less_taken_up": {"H2(g)": 4.7, "NiCp2(g)": -1.7, "N2(g)": 0.36, "HCN(g)": 0.13}, "left_after_its_purge": {"N*": 3.0, "CCHCHC*": 1.9, "CCHCCHC*": 0.8, "CHCCHC*": 0.8, "CCHC*": 0.75}}, {"dose": "NH3", "gases_given_off_less_taken_up": {"H2(g)": 270, "NH3(g)": -180, "N2(g)": 81, "HCN(g)": 17}, "left_after_its_purge": {"N*": 3.9}}]}, "simulated_window_up_to_400_°C": {"rev-vdW-DF2": "325 to 400 °C", "r²SCAN+rVV10": "375 to 400 °C", "optB88-vdW": "325 to 400 °C", "RPBE": "none", "agreement": "The functionals disagree on whether there is one.", "rev-vdW-DF2, if every adsorbate crowds every other": "none", "what the precursor's own deposition leaves of each window if its carbon can also become graphite with no barrier": {"rev-vdW-DF2": "none", "r²SCAN+rVV10": "none", "optB88-vdW": "none"}, "caveat": "Within rev-vdW-DF2's window, a long dose of the precursor by itself favours solid C. It might go on decomposing on that solid, which the model can't show, so a real window may end far lower.", "solids_within_a_cycle": "At 375 °C rev-vdW-DF2 favours solid C after NiCp2, by 1.06 eV an atom; and Ni3N (which is unstable to its elements at 300 °C, and so stands for an impure film) after NH3, by 0.04 eV an atom. The model keeps such atoms on top, for another dose to remove, so a real film may be less pure, or that solid.", "self-limited growth, without the window's other conditions": {"rev-vdW-DF2": "300 to 400 °C", "r²SCAN+rVV10": "350 to 400 °C", "optB88-vdW": "300 to 400 °C", "RPBE": "none"}}}